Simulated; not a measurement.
{"formula": "Cu2CdGeTe2Se2", "space_group": "C2", "property": "self-trapping of a carrier as a small polaron", "of": {"carrier": "hole"}, "method": {"name": "r²SCAN+rVV10 supercell at one k-point, searched from several distortions in PBEsol, with the carrier's self-interaction avoided by taking its energy from an orbital of the distorted, neutral cell and its forces from a run with a twentieth of it", "program": "VASP 6.6.1, with our DFT code for the permittivities", "known_error": "In 34 cases in oxides and halides, of which only three were free holes, it agreed with measurement on whether a carrier traps itself."}, "notes": ["A starting distortion around a single atom was calculated for Cu, Te and Se, and for no other element.", "Only a few of the crystal's bonds and sites were distorted, so a trap elsewhere isn't ruled out.", "The values leave out spin–orbit coupling.", "The remaining notes are on the crystal's structure and ground state.", "The ground state's two gaps alone don't show whether spin–orbit coupling has inverted the bands.", "r²SCAN+rVV10 puts Cu's and Ag's filled d levels too high, so such a compound's gap is typically 0.6 to 1.1 eV too narrow, and can close."], "values": {"trapping_energy_eV": 0.0}, "structure": {"cell": {"a": 12.835, "b": 5.953, "c": 5.943, "beta": 116.65}, "sites": [["Cu", "4c", 0.2498, 0, 0.2764], ["Cd", "2a", 0, 0.4912, 0], ["Ge", "2b", 0, 0.0285, 0.5], ["Te", "4c", 0.1401, 0.7749, 0.8708], ["Se", "4c", 0.1336, 0.2421, 0.3976]], "relaxed_in": "r²SCAN+rVV10", "starting_structure": "a calculated one from the Open Quantum Materials Database"}, "ground_state": {"method": "r²SCAN+rVV10", "program": "our DFT code", "energy_above_hull_meV_per_atom": 21, "magnetic_order": "none"}, "notes_on_the_results": {"notes": ["The supercell has 48 atoms, and its images lie 11.0 Å apart. In that cell, at one mean-value k-point, away from Γ, VASP relaxed seven starting distortions with PBEsol, in which none bound the hole, and then the likeliest of them with r²SCAN+rVV10. In r²SCAN+rVV10, at that k-point, the undistorted cell's highest filled orbital is 53% on Cu, 22% on Te and 20% on Se, counting only what lies within spheres about the atoms.", "No self-trapped hole was found. From the likeliest starting structure it spread too far to count as localised in both functionals, even when the forces that it exerts on the atoms were artificially increased. So the trapping energy is given as 0. A large polaron, wider than the cell, isn't ruled out."]}, "run_times": {"this_property": ["Our DFT code, r²SCAN single point, 2 runs (8 atoms): 12 s (48 k-points) and 20 s (200 k-points) on 4 vCPUs (AMD EPYC).", "Our DFT code, r²SCAN single point with band energies (8 atoms, 135 k-points, bands at 179 k-points): 12 s on 16 vCPUs (Intel Xeon).", "Our DFT code, r²SCAN single point with band energies (8 atoms, 135 k-points, bands at 5 k-points): 14 s on 4 vCPUs (AMD EPYC).", "Our DFT code, r²SCAN DFPT permittivity and Born charges with their ground state (8 atoms, 42 k-points): 3.2 min on 16 vCPUs (AMD EPYC).", "Our DFT code, r²SCAN DFPT Γ-point phonons with their ground state (8 atoms, 42 k-points): 15 min on 16 vCPUs (AMD EPYC)."]}}